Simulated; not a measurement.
{"formula": "Tl2CdSnTe4", "space_group": "I-42m", "property": "electric field gradients and quadrupole couplings", "method": {"name": "r²SCAN+rVV10", "program": "dft", "known_error": "In our tests on 74 crystals, 83 quadrupole couplings of various elements lay typically 10% from the measured ones, and within 25% four times in five, though small ones can be far off."}, "notes": ["The gradients are for atoms at rest. Vzz is the tensor's principal value of largest size.", "Spin–orbit coupling is left out, which can move the gradients at and beside Tl, Sn and Te. In our tests it moved some heavy elements' by next to nothing, and Bi's in Bi₂Se₃ by over half.", "We haven't compared a gradient at Tl with measurement, so the known error doesn't cover it.", "The remaining notes are on the crystal's structure and ground state.", "Without spin–orbit coupling, a narrow gap in r²SCAN+rVV10 of a compound of Sb, Te, Hg or Tl can be too wide as well as too narrow."], "values": {"sites": {"Tl": {"Vzz_1e21_V_per_m2": -4.2, "asymmetry": 0.32}, "Cd": {"Vzz_1e21_V_per_m2": -1.92, "asymmetry": 0.0, "Vzz_axis": "along c"}, "Sn": {"Vzz_1e21_V_per_m2": 0.33, "asymmetry": 0.0}, "Te": {"Vzz_1e21_V_per_m2": 40.1, "asymmetry": 0.47}}}, "structure": {"cell": {"a": 8.507, "c": 7.221}, "sites": [["Tl", "4c", 0, 0.5, 0], ["Cd", "2a", 0, 0, 0], ["Sn", "2b", 0, 0, 0.5], ["Te", "8i", 0.1807, 0.1807, 0.2595]], "relaxed_in": "r²SCAN+rVV10", "starting_structure": "a measured one from the Crystallography Open Database"}, "ground_state": {"method": "r²SCAN+rVV10", "program": "dft", "energy_above_hull_meV_per_atom": 0, "magnetic_order": "none"}, "run_times": {"this_property": ["r²SCAN+rVV10 single point with electric field gradients (8 atoms, 144 k-points): 20 s on 4 vCPUs (AMD EPYC)."]}}